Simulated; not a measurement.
{"formula": "In2IrO6", "space_group": "Pnnm", "property": "altermagnetism and spin splitting", "method": {"name": "r²SCAN", "program": "dft", "known_error": "Its classing of a given order agreed with a second analysis for all 137 antiferromagnets in our tests, so it is as sure as the calculated order and structure."}, "notes": ["These values belong to the calculated collinear order, which may well not be the real one, and another order would have others.", "The values leave out spin–orbit coupling.", "The remaining notes are on the crystal's structure and ground state.", "The magnetic orders were compared without spin–orbit coupling, which is strong on Ir, and can change which is lowest.", "r²SCAN can choose the wrong magnetic order, or give one to a crystal that really has none."], "caution": "The crystal's structure or ground state is in some doubt; see the notes after the results.", "values": {"is_altermagnet": false, "largest_spin_moment_within_a_sphere_μB": 1.05, "best_other_order_less_best_altermagnet_meV_per_magnetic_atom": -73}, "structure": {"cell": {"a": 5.049, "b": 5.38, "c": 8.784}, "sites": [["In", "4e", 0, 0, 0.2004], ["Ir", "2c", 0, 0.5, 0], ["O", "4g", 0.1915, 0.1994, 0], ["O", "8h", 0.2123, 0.6581, 0.1575]], "relaxed_in": "r²SCAN", "starting_structure": "a calculated one from the Alexandria database"}, "ground_state": {"method": "r²SCAN", "program": "dft", "energy_above_hull_meV_per_atom": 86, "magnetic_order": "antiferromagnetic"}, "notes_on_the_results": {"notes": ["In the calculated order, spins are opposed in all of the Ir–Ir pairs at 5.05 Å and in all at 5.38 Å. The real crystal's pattern can be another.", "It isn't an altermagnet, since a translation takes one spin's atoms to the other's, which makes the two spins' bands the same at every k-point. Of the orders that were searched, the best altermagnet lies 73 meV per Ir higher. That compares the best order of each sort on the structure and k-points of the search's rougher runs, and so leaves out what each gains by relaxing.", "The remaining notes are on the crystal's structure and ground state.", "Without a U, the gap in r²SCAN of a compound with moments on an open d shell can be several times too narrow."]}}